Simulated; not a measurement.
{"formula": "Hf2V2C3", "space_group": "C2/m", "property": "plasma frequency and Fermi velocity", "method": {"name": "r²SCAN", "program": "The DFT code and BoltzTraP2 26.3.1", "known_error": "In our tests on 28 metals, its plasma frequencies missed the measured ones by 13% in the median and were mostly too high, most of all in the magnets Fe and FeSn, at 1.7 and 2.6 times the measured."}, "notes": ["BoltzTraP2 interpolated the bands from 704 irreducible k-points. The sums over the Fermi surface are at 300 K, without spin–orbit coupling. The plasma frequency is Drude's, unscreened. All electrons are taken to have one mean free path λ, which isn't calculated. Correlations that make electrons heavier are left out."], "values": {"plasma_frequency_eV": 3.32, "rms_fermi_velocity_1e5_m_per_s": 3.74, "resistivity_times_mean_free_path_1e-16_ohm_m2": 18.5, "lowest_plasma_frequency_eV": 2.56, "highest_plasma_frequency_eV": 3.64, "resistivity_times_mean_free_path_along_best_axis_1e-16_ohm_m2": 14.5, "resistivity_times_mean_free_path_along_worst_axis_1e-16_ohm_m2": 32.0}, "structure": {"cell": {"a": 10.707, "b": 3.151, "c": 5.257, "beta": 107.67}, "sites": [["Hf", "4i", 0.3868, 0, 0.1573], ["V", "4i", 0.1496, 0, 0.3433], ["C", "2a", 0, 0, 0], ["C", "4i", 0.2475, 0, 0.7393]], "relaxed_in": "r²SCAN", "starting_structure": "a calculated one, made by putting other elements into a structure from the Materials Project or the Crystallography Open Database and relaxing it with the learned potential PET-OMat"}, "ground_state": {"method": "r²SCAN", "program": "dft", "energy_above_hull_meV_per_atom": 25, "magnetic_order": "none"}, "notes_on_the_results": {"notes": ["The plasma frequency is 3.64 eV along b, 3.63 at 22° from the normal to the bc plane and 2.56 at 22° from c, with a root mean square of 3.32.", "The resistivity times λ is 14.5 × 10⁻¹⁶ Ω m² along b, 16.0 at 28° from the normal to the bc plane and 32.0 at 28° from c, with a harmonic mean of 18.5."]}, "run_times": {"this_property": ["r²SCAN single point with band energies, 3 runs (7 atoms, 600 k-points): from 8 s (bands at 262 k-points) to 9 s (bands at 320 k-points) on 16 vCPUs (AMD EPYC), summing to 26 s.", "BoltzTraP2, band interpolation and Boltzmann transport, 2 runs (7 atoms, 4 bands): 4 s (262 irreducible k-points) and 5 s (704 irreducible k-points) on 4 vCPUs (AMD EPYC).", "Together these used 7.5 vCPU-minutes."]}}